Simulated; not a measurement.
{"material": "amorphous Sb₄₆As₂₁Se₃₃", "nominal_atomic_percent": {"As": 21.0, "Sb": 46.0, "Se": 33.0}, "how_its_cells_were_made": "A learned potential (a NEP) cooled 6 melts of about 100 atoms (starting temperature 1200 K) at 0.7 to 2.1 K/ps, under 0.3 GPa, and another, PET-MAD, annealed them. VASP, in r²SCAN+rVV10 without spin, then relaxed each glass's atoms and volume at 0 K. The melts were cooled under a load, which was chosen to bring six trial glasses near their measured densities. So fast a quench leaves more disorder than a real glass has, and the composition may really crystallise or unmix.", "cell": "Number 3 of 6. One cell's values scatter about the glass's.", "atoms_in_the_cell": {"As": 21, "Sb": 45, "Se": 32}, "structure": {"method": "A learned potential's quench, last relaxed in r²SCAN+rVV10 by our DFT code.", "cubic_cell_side_angstrom": 14.181, "positions_angstrom": {"As": [[11.68, 1.12, 11.13], [6.57, 0.91, 9.11], [9.82, 0.52, 0.54], [2.4, 9.72, 3.03], [2.27, 1.71, 13.33], [9.54, 13.98, 10.97], [1.34, 7.71, 13.95], [10.9, 2.8, 0.29], [0.48, 0.55, 3.58], [13.15, 1.91, 0.38], [12.98, 7.96, 2.44], [2.49, 9.55, 5.51], [0.34, 11.03, 2.69], [11.45, 13.37, 1.86], [12.62, 14.1, 13.13], [10.84, 3.21, 12.06], [14.15, 7.15, 7.67], [12.49, 1.29, 2.68], [4.79, 11.92, 7.57], [1.31, 7.35, 5.54], [9.93, 12.78, 13.03]], "Sb": [[3.74, 7.88, 12.77], [1.02, 4.73, 8.0], [12.12, 8.82, 10.97], [10.69, 9.23, 13.48], [3.78, 13.25, 12.76], [1.36, 3.79, 0.55], [14.11, 2.39, 6.32], [3.93, 13.03, 1.7], [0.37, 13.38, 11.42], [0.46, 7.5, 11.37], [12.41, 11.67, 10.24], [12.55, 12.85, 5.44], [7.79, 1.55, 6.35], [13.77, 9.69, 0.5], [7.69, 0.99, 2.16], [10.21, 2.03, 8.04], [8.3, 10.69, 12.34], [2.89, 5.5, 10.29], [7.67, 1.74, 11.42], [6.96, 12.43, 9.1], [11.53, 6.77, 6.95], [2.61, 9.39, 10.56], [12.39, 9.99, 5.09], [4.81, 2.53, 13.88], [4.83, 10.18, 14.17], [1.05, 13.24, 1.35], [7.38, 4.34, 2.47], [11.06, 13.35, 7.84], [1.33, 2.82, 11.1], [4.92, 13.9, 5.74], [9.81, 12.72, 3.9], [3.91, 1.2, 9.41], [8.42, 9.66, 5.85], [10.51, 6.3, 9.65], [1.8, 2.88, 3.22], [0.85, 12.87, 7.06], [13.29, 4.5, 11.99], [8.72, 8.61, 9.91], [4.6, 5.11, 2.98], [12.44, 5.41, 1.73], [6.44, 5.44, 7.85], [8.66, 6.93, 2.85], [7.22, 6.83, 13.64], [4.89, 8.28, 5.48], [1.32, 7.21, 2.76]], "Se": [[3.03, 12.84, 4.42], [3.42, 1.57, 6.89], [7.68, 4.19, 14.07], [7.01, 9.17, 8.06], [5.27, 11.25, 11.84], [1.57, 11.59, 12.9], [8.61, 12.6, 7.01], [7.54, 12.63, 2.51], [0.08, 10.86, 8.56], [10.64, 5.38, 3.54], [9.83, 6.75, 13.47], [11.63, 3.18, 6.2], [11.08, 9.34, 7.35], [4.35, 1.5, 2.13], [13.89, 0.72, 8.35], [12.85, 4.3, 9.46], [6.08, 10.48, 4.82], [10.48, 10.09, 3.33], [6.45, 3.8, 5.83], [5.08, 7.67, 2.9], [6.41, 0.31, 13.23], [8.64, 4.46, 8.88], [4.99, 4.08, 9.63], [8.17, 7.06, 5.39], [13.88, 4.51, 3.8], [6.7, 7.39, 11.14], [3.79, 5.13, 0.52], [7.39, 9.72, 0.43], [2.82, 5.57, 5.99], [3.48, 7.73, 8.76], [9.38, 1.49, 4.14], [3.29, 12.81, 9.24]]}}, "density": {"method": "The volume that VASP's r²SCAN+rVV10 gave after the learned potential's quench.", "known_error": "It was about 4% under the measured density in 32 chalcogenide glasses and films.", "g_per_cm3": 5.58}, "thermal_conductivity": {"method": "Calculated by the harmonic theory of Allen and Feldman, in r²SCAN+rVV10 without spin, by our plane-wave PAW DFT code. That relaxed the cell's atoms again at its volume, to 0.003 eV/Å, and found its force constants by perturbation theory, at 300 eV and Γ. They were interpolated to 4×4×4 wavevectors. The long-ranged forces of the Born charges are left out in this cell, where the filled and empty levels at that k-point, which may be a defect's, lie within 0.5 eV, and the levels there are smeared by 0.05 eV. A mode's diffusivity sums its couplings to the others by the heat flux, and we gave that sum's delta function a Gaussian's standard deviation of 0.35 meV, which is four spacings of the lower half of the modes. The modes have Bose–Einstein statistics, and the structure is frozen at every temperature. Anharmonicity, the long free paths of sound waves, any electrons' heat and a film's interfaces are left out.", "known_error": "It usually reads low, and it failed its check on changes. For about 35 chalcogenide glasses and films at room temperature, it gave a median of about 0.75 of the measured value, and 0.6 to 1.15 for eight in ten. Most bulk selenides read about 0.7, as did Ge₂Sb₂Te₅, the best-measured film, while one laboratory's films and two Te-rich glasses mostly read high. It followed the changes among bulk Ge–Ga–Se glasses, but among like tellurides it did worse than assuming none. Other temperatures are unchecked, and many such glasses soften or crystallise below 600 K.", "at_300_k_w_per_m_k": 0.176, "along_x_y_and_z_at_300_k_w_per_m_k": [0.186, 0.182, 0.159], "by_temperature_w_per_m_k": {"100 K": 0.161, "150 K": 0.17, "200 K": 0.173, "250 K": 0.175, "300 K": 0.176, "400 K": 0.177, "500 K": 0.177, "600 K": 0.177}}, "notes_on_the_results": {"remarks": ["1 of the 6 melts showed Bragg peaks at first, and ended amorphous only when cooled again, faster."]}, "run_times": ["r²SCAN+rVV10 relaxation, perturbation theory and Allen–Feldman sums in our DFT code (98 atoms): 859 s on 16 vCPUs (AMD EPYC)."]}